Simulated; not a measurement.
{"formula": "Sr2GaTaO6", "space_group": "I4/m", "property": "point defect", "of": {"defect": "Ho on Sr's site"}, "method": {"name": "r²SCAN supercell at one k-point, searched from several starting structures in PBEsol, relaxed in VASP, given its energies by single points in our DFT code, corrected for its size, and set against HSE06's band edges, with the 4f electrons of Ho held in the core, as many as Ho³⁺ has", "program": "VASP 6.6.1 for the supercells' structures, with our DFT code for their energies, our DFT code for the band edges and the permittivity, our DFT code for the search for higher spins, and pydefect 0.10.1 for the correction", "known_error": "This sort of defect wasn't checked systematically, but donors' levels deeper than 0.1 eV were 0.4 eV from measured ones on average, and anion vacancies' 0.6 eV; any level at which the 4f shell of Ho gains or loses an electron is missing, and so is any charge that needs one; formation energies were 0.5 eV off for Schottky and Frenkel pairs, nearly all in halides, and a like calculation of neutral oxygen vacancies was 0.8 eV off. All those tests but the oxygen vacancies' had VASP's energies for the supercells, and not our DFT code's. For those energies the cells weren't relaxed again in our DFT code, which would usually change the energies only slightly. A capture's relaxation and emission peak are more sensitive to that."}, "notes": ["Charges from +1 to −1 were calculated, in a supercell of 60 atoms whose images lie 9.6 Å apart. There, at one mean-value k-point, away from Γ, VASP relaxed twelve defect structures with PBEsol, and then, with r²SCAN, the best at each charge that the defect held. A relaxation stops, often at its first step in the second functional, once it is predicted to gain under 4 meV more in the first or 8 meV in the second, and that gain is counted. One that runs out of steps may have up to 50 meV left. The size correction (after Kumagai and Oba) uses a static permittivity of 25 to 27 by axis.", "The 4f electrons of Ho are held in the core, so any band edge, level or trapping that they would bring is left out.", "Only the nearest neighbours are listed, so longer bonds may be left out. In such a compound of Ta, HSE06's gap may be too wide as well as too narrow, and the levels' depths err with it. The edges' error also passes into the formation energies of charged states, and of those with a shallow or localised carrier.", "The remaining notes are on the crystal's structure and ground state.", "In a wide-gap oxide of Ti, V, Nb, Ta, Mo or W, the gap in r²SCAN is typically 0 to 15% below the measured edge of absorption, by our tests.", "With spin–orbit coupling a gap in r²SCAN is usually too narrow, so it needn't be nearer the real one than the gap without."], "caution": "Some of these results are doubtful; see the notes after them.", "values": {"host_band_gap_eV": 5.66, "stable_charges": [1, 0], "further_charges_may_be_stable": true, "transition_levels": [{"charges": "+1/0", "above_valence_band_eV": 4.68, "below_conduction_band_eV": 0.98, "kind": "electron localised at the defect"}], "formation_energy_with_fermi_level_at_valence_band_top_eV": {"+1": -2.37, "0": 2.32}, "formation_energy_with_fermi_level_in_mid_gap_eV": 0.46, "growth_for_these_energies": {"favours_the_defect": "most", "chemical_potentials_from_elements_at_0_K_eV": {"Ho": -4.44, "Sr": -3.06}, "in_equilibrium_with": ["elemental Ga", "solid Ho₃Ga₅O₁₂ from the Materials Project", "solid Ho₃TaO₇ from the Materials Project", "solid HoTaO₄ from the Materials Project"]}, "unpaired_electrons_outside_4f_shells": {"+1": 0, "0": 1}, "capture_of_a_carrier": {"charge_before": 0, "captures": "hole", "zero_phonon_line_eV": 4.69, "relaxation_energy_eV": 1.04, "mean_phonon_energy_meV": 75, "huang_rhys_factor": 13.9, "classical_barrier_to_nonradiative_capture_eV": 3.17, "emission_peak_if_radiative_eV": 3.64, "emission_width_at_300_K_eV": 0.7}}, "structure": {"cell": {"a": 5.561, "c": 7.927}, "sites": [["Sr", "4d", 0, 0.5, 0.25], ["Ga", "2a", 0, 0, 0], ["Ta", "2b", 0, 0, 0.5], ["O", "4e", 0, 0, 0.2503], ["O", "8h", 0.2222, 0.2777, 0]], "relaxed_in": "r²SCAN", "starting_structure": "a measured one from the Crystallography Open Database"}, "ground_state": {"method": "r²SCAN", "program": "our DFT code", "energy_above_hull_meV_per_atom": 0, "magnetic_order": "none"}, "notes_on_the_results": {"notes": ["Aligned by the mean electrostatic potential, HSE06's valence-band top lies 0.76 eV below r²SCAN's, and its conduction-band bottom 0.32 eV above r²SCAN's, whose gap is 4.59 eV with the supercell's settings. These values leave out spin–orbit coupling, which narrows the ground state's gap by 0.11 eV. Unless it is said below, a deep level stays put while those edges move, so its depth changes by that edge's shift.", "The formation energies and levels are from single points in our DFT code with r²SCAN, at the same k-point, on the structures that VASP relaxed: the perfect cell's and the defect's at charges of +1, 0 and −1, and also as the trapped electron distorts it. The elements' energies are our DFT code's too, as the chemical potentials are. The structures, the spins, the orbitals that decide which states count and the relaxation that follows a capture are VASP's. So are r²SCAN's own gap and band edges above, and the energy by which the perfect crystal traps a carrier, which therefore compares only roughly with the energies here. Our DFT code holds the 4f electrons of Ho in the core too, with an f projector that was set by agreement with VASP.", "At the level (+1/0) the electron is localised on a single Ta (one with 6 O neighbours). Its energy is taken from the orbital that it fills, in the distorted cell with that orbital empty, since r²SCAN would spread it out, and moves with the conduction-band bottom from r²SCAN to HSE06. It isn't known whether the defect can turn negative, since no starting structure put a second electron into the first one's distortion.", "At a charge of +1, it has 10 O at 2.38 to 3.04 Å, where Sr had 12 O at 2.64 to 2.95 Å (of which 2 O are now 3.07 Å away). At a charge of 0 the defect has the localised electron. 73% of its orbital is on one Ta. The Ta's 6 bonds to O, of 1.96 to 2.03 Å, lengthen by between 0.00 and 0.11 Å.", "Where a closed shell's last filled and first empty orbitals lay close in energy and were at least partly localised, our DFT code relaxed it in r²SCAN both without spin and as a triplet. For the charge of −1, where they lay 0.34 eV apart, the triplet was then relaxed in VASP too, and there it lies 0.30 eV lower than the closed shell, and so takes its place. No state with opposed spins and no net moment was sought.", "At a charge of 0 the defect can capture a hole from the valence-band top, which frees 4.69 eV. The atoms then move, by 2.1 amu^½ Å in mass-weighted distance, and give 1.04 eV to phonons, so the emission peaks at 3.64 eV. Of that relaxation, 0.38 eV is the correction for the cell's size, mostly for the ions' polarisation beyond it. The motion and its forces are only those within the cell. By the forces that set off that motion, the phonons' mean energy is 75 meV, and so the Huang–Rhys factor is 14. That makes the band 0.66 eV wide at half its height in the cold, and 0.70 eV at 300 K. The two states' parabolas cross 3.2 eV up, which is the classical barrier to capture without light. Any error in HSE06's gap passes into these energies. Stiff modes rule the phonons' mean energy, so the Huang–Rhys factor is a lower bound. This isn't the light of a transition within Ho's own d or f shells, which wasn't calculated. The hole is taken from its band's edge, though by this method it first traps itself in this crystal, by 0.38 eV, which would lower the zero-phonon line by as much. In our tests in GaN, this method's emission peaks were 0.15 to 0.9 eV too low.", "These further numbers aren't settled. A state at a charge of −1 isn't counted, since this method can't put a further, loosely held electron on the same footing as the trapped first one. If it is counted, then by r²SCAN's own states, at +1, 0 and −1, without the trapped one, (0/−1) lies 0.31 eV below the conduction-band bottom.", "By this method an electron also traps itself in the perfect crystal, by 0.56 eV, so no more than the rest of its depth binds it to the defect.", "O₂ is taken as no richer than at 1000 K and 1 bar, and all else is at 0 K. With the Fermi level less than 2.37 eV above the valence-band top its energy is below zero, so it would form until it had pushed the Fermi level back."]}, "run_times": {"this_property": ["Our DFT code, HSE06 single point with band energies (10 atoms, 4×4×4 k-mesh, bands at 3 k-points): 24 s on 16 vCPUs (AMD EPYC).", "Our DFT code, r²SCAN single point with band energies, 2 runs (10 atoms, 6×6×6 k-mesh): 11 s (bands at 4 k-points) and 19 s (bands at 16 k-points) on 4 vCPUs.", "Our DFT code, r²SCAN DFPT Γ-point phonons, permittivity and Born charges with their ground state (10 atoms, 4×4×4 k-mesh, further k-points of its own for the field's response): 21 s on 16 vCPUs (Intel Xeon).", "pydefect, finite-size charge corrections, 22 runs: 2 to 4 s each on 4 vCPUs, summing to 57 s.", "Our DFT code, r²SCAN relaxation of a supercell's atoms, to compare its spins, 2 runs (60 atoms, 1 k-point): 2.6 min (6 steps) and 12 min (spin-polarised, 12 steps) on 4 vCPUs (Intel Xeon).", "Our DFT code, r²SCAN single point, 4 runs (60 atoms, 1 k-point): from 7 s (charged cell) to 22 s (spin-polarised, charged cell) on 16 vCPUs (Intel Xeon), summing to 53 s.", "Our DFT code, r²SCAN single point (60 atoms, 1 k-point): 30 s on 4 vCPUs (Intel Xeon).", "Its runs, timed or not, include those on the perfect crystal, and any on an element, but not those behind its hull of competing phases."]}}